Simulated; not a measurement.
{"formula": "Cu8Al", "space_group": "I4/mmm", "property": "plasma frequency and Fermi velocity", "method": {"name": "r²SCAN", "program": "The DFT code and BoltzTraP2 26.3.1", "known_error": "In our tests on 28 metals, its plasma frequencies missed the measured ones by 13% in the median and were mostly too high, most of all in the magnets Fe and FeSn, at 1.7 and 2.6 times the measured."}, "notes": ["BoltzTraP2 interpolated the bands from 9847 irreducible k-points. The sums over the Fermi surface are at 300 K, without spin–orbit coupling. The plasma frequency is Drude's, unscreened. All electrons are taken to have one mean free path λ, which isn't calculated. Correlations that make electrons heavier are left out."], "structure": {"cell": {"a": 7.646, "c": 3.609}, "sites": [["Cu", "8h", 0.3323, 0.3323, 0], ["Cu", "8i", 0.3346, 0, 0], ["Al", "2a", 0, 0, 0]], "relaxed_in": "r²SCAN", "starting_structure": "a calculated one from the Alexandria database"}, "values": {"plasma_frequency_eV": 8.16, "rms_fermi_velocity_1e5_m_per_s": 10.1, "resistivity_times_mean_free_path_1e-16_ohm_m2": 7.7, "lowest_plasma_frequency_eV": 8.04, "highest_plasma_frequency_eV": 8.4, "resistivity_times_mean_free_path_along_best_axis_1e-16_ohm_m2": 7.29, "resistivity_times_mean_free_path_along_worst_axis_1e-16_ohm_m2": 7.92}, "ground_state": {"method": "r²SCAN", "program": "dft", "energy_above_hull_meV_per_atom": 6, "magnetic_order": "none"}, "notes_on_the_results": {"notes": ["The plasma frequency is 8.04 eV in the ab plane and 8.40 along c, with a root mean square of 8.16. On their own k-mesh, these sums have 0.29 states per eV and atom at the Fermi level.", "The resistivity times λ is 7.92 × 10⁻¹⁶ Ω m² in the ab plane and 7.29 along c, with a harmonic mean of 7.70."]}, "run_times": {"this_property": ["r²SCAN single point with band energies (9 atoms, 375 k-points, bands at 78 k-points): 12 s on 4 vCPUs (AMD EPYC).", "r²SCAN single point with band energies, 25 runs (9 atoms, 375 k-points): from 8 s (bands at 210 k-points) to 20 s (bands at 820 k-points) on 16 vCPUs (AMD EPYC), summing to 5.7 min.", "BoltzTraP2, band interpolation and Boltzmann transport, 4 runs (9 atoms, 6 bands): from 13 s (457 irreducible k-points) to 18 s (1,170 irreducible k-points) on 4 vCPUs (AMD EPYC), summing to 60 s.", "BoltzTraP2, band interpolation and Boltzmann transport, 2 runs (9 atoms, 6 bands): 56 s (3,458 irreducible k-points) and 8.9 min (9,847 irreducible k-points) on 32 vCPUs.", "Together these used 6.9 vCPU-hours."]}}